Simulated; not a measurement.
{"fragment": "O", "formula": "O", "covered_by": "acac*, 2 in the cell, or 1.3 a nm²", "abbreviations": {"acac": "acetylacetonate, C5H7O2"}, "face": "Rh(111)", "about": "Part of a network of reactions for the thermal atomic layer deposition of Rh on itself. The slab was cut from the crystal at rev-vdW-DF2's lattice (a = 3.811 Å), and is 6.6 Å thick, with its lowest 50% of atoms held. In rev-vdW-DF2's tests of this slab with Cl, CO and an adatom, a finer k-mesh than the energies' moved an energy of adsorption by up to 0.01 eV (0.6%), a wider cell (where the site was the same) by 0.04 eV (2.1%), and more held layers by 0.06 eV (3.0%), where the percentages are of those energies' mean size. The clean slab has no moment in rev-vdW-DF2, but r²SCAN+rVV10 has a magnetic state that is 3 meV an atom lower, which isn't used.", "method": "Plane-wave PAW DFT in our DFT code. rev-vdW-DF2 made the structures and vibrations, from starts that learned potentials proposed, and r²SCAN+rVV10, optB88-vdW and RPBE are single points on those structures. optB88-vdW is close kin to rev-vdW-DF2, so their agreement shows little. RPBE has no dispersion, so it binds large fragments too weakly, to the slab and to each other. A star marks what is adsorbed. Energies are electronic, with no zero-point energy unless they say so. PET-MAD ran with D3 dispersion. The slab is Rh100, with its lowest 50 atoms held, in a cell of 1.57 nm² by 25 Å, with a dipole correction. Its k-mesh is 2×2 shifted for structures and 3×3 for energies, which are extrapolated from a Gaussian smearing of 0.2 eV. Each energy had a search for lower electronic states. rev-vdW-DF2's also tested for a magnet, and the other methods have spin only where it found one. In a bond or a structure the slab's atoms are marked (s) and the layer's (l), and z is from the slab's highest atom under the layer alone. Atoms count as bonded within 1.22 times the sum of their covalent radii plus 0.1 Å, and hollows of different stacking aren't told apart. Wavenumbers are with the slab held still, so by the reduced mass the stretch of a bond to one of its atoms is too low, by up to about half where that atom is much the lighter. The layer is held still too, so the stretch of a heavy atom's bond to one of its light atoms can be several times too low. The layer's copies are spectators, and whatever the equation names is added to them. Every structure has that same count, which stay whole on the slab but are arranged anew, and its energy is taken against the layer alone, as its own search arranged it, which needn't be the lowest way. What is added can squeeze the spectators into the rest of a small cell, which can cost more than on a wide face at this coverage. Only a metal atom that is added, bare or in a complex, may bond to spectators, and not if one of its ligands is their like. Any other bond to one counts as another species, and so as another step. Whether such a layer would form, or last at a process's temperature, isn't tested here.", "the_layer_alone_in_rev-vdW-DF2": {"copies_by_their_bonds": {"C to 1 Rh (×3); O to 1 Rh; O to 2 Rh": 2}}, "known_errors": ["Against 9 binding energies of H, O and small molecules on Ru, Rh and Ir, derived from measurements, the mean absolute error was 0.33 eV (29% of the mean size) in rev-vdW-DF2, 0.49 (43%) in r²SCAN+rVV10, 0.33 (29%) in optB88-vdW and 0.29 (25%) in RPBE. In rev-vdW-DF2, all of them were too strong. RPBE's error is mostly that of NH₃ and two alkanes, which it binds too weakly or not at all. In rev-vdW-DF2, 7 differences between them of over 0.2 eV (0.61 on average) were 25% off, and 100% had the right sign. So rev-vdW-DF2 missed our pass mark (0.2 eV and 25%, with differences under 50% off and 85% right in sign). Trends between faces are barely tested. No measured case had a halogen, a precursor or a large ligand, or was on Mo or a compound.", "That check is of clean faces. Among spectators only two values were checked, water's binding among O on Ru and CO's barrier to burning among O on Rh (with 0.44 of a layer, against the measured 0.5), and the mean absolute error was 0.18 eV (20% of the mean size) in rev-vdW-DF2, 0.33 (37%) in r²SCAN+rVV10, 0.18 (21%) in optB88-vdW and 0.27 (30%) in RPBE. These are too few for a pass.", "A lower arrangement may exist. A fragment that is no step's reactant has seldom had such a start.", "Of 161 random states and tops on covered faces, a search twice as long from another seed found one lower by over 0.1 eV for 29 (18%), by 1.12 eV at most, and only a higher one for 25. It found one for 1 of the 2 that had none.", "In 14 random cases with no spin in the narrower cells, VASP's r²SCAN+rVV10 gave the saddles' heights over their two ends within 0.008 eV of this program's on average (1.0% of their mean size), and 0.04 eV at worst."], "search": "The learned potential PET-MAD relaxed 56 starts, and then 32 changes to the lowest. Another learned potential relaxed the lowest again. DFT relaxed 4 of the proposed structures.", "reaction": "H2O(g) → O* + H2(g)", "its_energy_eV": {"covered": {"rev-vdW-DF2": 0.21, "r²SCAN+rVV10": 0.18, "optB88-vdW": 0.15, "RPBE": 0.64, "range": "0.49 eV, 166% of their mean size (0.06 eV without RPBE)", "signs": "agree"}, "clean": {"rev-vdW-DF2": 0.21, "r²SCAN+rVV10": 0.17, "optB88-vdW": 0.16, "RPBE": 0.61}}, "rise_from_the_clean_face_eV": {"rev-vdW-DF2": 0.0, "r²SCAN+rVV10": 0.01, "optB88-vdW": -0.01, "RPBE": 0.03, "range": "0.04 eV, of values near zero (0.02 eV without RPBE)", "signs": "too near zero to tell"}, "in_rev-vdW-DF2": {"bonded": "O to 3 Rh", "bonded_on_the_clean_face": "O to 3 Rh", "bonds_to_the_slab_Å": {"O1–Rh(s)": [2.0, 2.0, 2.0]}, "bader_charge_e": -0.76, "work_function_eV": {"the_layer_alone": 4.63, "with_it": 4.69}, "wavenumbers_cm-1": "340 345 484", "to_the_nearest_spectators_Å": ["O1–C(l) 3.60", "O1–H(l) 3.63"], "structure_Å": "O1 0.00 0.00 1.13; Rh(s) 0.01 -1.57 -0.11; Rh(s) -1.35 0.79 -0.11; Rh(s) 1.35 0.77 -0.13; C(l) 3.13 -0.37 2.87; H(l) -0.06 3.37 2.48"}, "notes": ["Some of the clean face's values are from a cell of another width."], "run_times": ["a search for a fragment's layers with the learned potential PET-MAD (226 atoms): 5,466 s on 16 vCPUs (AMD EPYC).", "anneals by molecular dynamics, and relaxations with a learned potential, and not DFT (128 atoms): 128 s on one shared H100.", "relaxations with a learned potential, and not DFT, 2 runs (128 to 129 atoms): 2 s each on one shared H100.", "rev-vdW-DF2 relaxation of a slab in our DFT code, 9 runs (128 to 129 atoms): 183 to 468 s each on 16 vCPUs (AMD EPYC, Intel Xeon).", "rev-vdW-DF2 single point on a slab in our DFT code, with a search for lower electronic states, 4 runs (128 to 129 atoms): 55 to 1,101 s each on 16 vCPUs (AMD EPYC).", "a search for a fragment's poses with the learned potential PET-MAD (101 atoms): 51 s on 16 vCPUs (AMD EPYC).", "a search for a fragment's poses among spectators with the learned potential PET-MAD (129 atoms): 282 s on 16 vCPUs (Intel Xeon).", "r²SCAN+rVV10 single point on a slab in our DFT code, with a search for lower electronic states, 2 runs (128 to 129 atoms): 434 to 1,156 s each on 16 vCPUs (AMD EPYC, Intel Xeon).", "optB88-vdW single point on a slab in our DFT code, with a search for lower electronic states, 2 runs (128 to 129 atoms): 114 to 296 s each on 16 vCPUs (AMD EPYC, Intel Xeon).", "RPBE single point on a slab in our DFT code, with a search for lower electronic states, 2 runs (128 to 129 atoms): 96 to 119 s each on 16 vCPUs (AMD EPYC).", "rev-vdW-DF2 force constants of an adsorbate by finite differences in our DFT code (129 atoms): 270 s on 16 vCPUs (AMD EPYC)."]}